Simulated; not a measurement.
{"formula": "RbK3Na2Bi2", "space_group": "P3m1", "property": "effective masses", "method": {"name": "r²SCAN+rVV10 without spin–orbit coupling or phonons, as the bare bands' conductivity masses, averaged over each edge's carriers at 300 K", "program": "The DFT code and BoltzTraP2 26.3.1", "known_error": "In our tests on two lead chalcogenides, of whose gaps spin–orbit coupling takes much, masses without it were about four times the measured ones or more."}, "notes": ["A carrier's mass is the harmonic mean over directions.", "The distance to the next band is the least at one k-point, among the states within 0.1 eV of the edge.", "Spin–orbit coupling splits a degenerate valence top, and can make the holes' density-of-states mass lighter.", "The remaining notes are on the crystal's structure and ground state.", "Without spin–orbit coupling, the gap in r²SCAN+rVV10 of a compound of Pb, Bi or Po can be far wider than the real one, as it is in PbTe and Bi₂Te₃.", "With spin–orbit coupling a gap in r²SCAN+rVV10 is usually too narrow, so it needn't be nearer the real one than the gap without."], "caution": "Some of these results are doubtful; see the notes after them.", "values": {"electron_mass_mₑ": 0.11, "electron_masses_by_direction_mₑ": {"in the ab plane": 0.1, "along c": 0.14}, "electron_density_of_states_mass_mₑ": 0.1, "effective_density_of_conduction_states_at_300_K_per_cm3": 8.4e+17, "conduction_bottom_at": "Γ", "distance_to_the_next_conduction_band_eV": 1.74, "hole_mass_mₑ": 1.9, "hole_masses_by_direction_mₑ": {"in the ab plane": 1.4, "along c": 5.8}, "hole_density_of_states_mass_mₑ": 3.0, "effective_density_of_valence_states_at_300_K_per_cm3": 1.3e+20, "valence_top_at": "Γ", "distance_to_the_next_valence_band_eV": 0.0}, "structure": {"cell": {"a": 5.708, "c": 11.257}, "sites": [["Rb", "1a", 0, 0, 0], ["K", "1a", 0, 0, 0.3303], ["K", "1b", "1/3", "2/3", 0.4989], ["K", "1b", "1/3", "2/3", 0.8258], ["Na", "1c", "2/3", "1/3", 0.1749], ["Na", "1c", "2/3", "1/3", 0.659], ["Bi", "1a", 0, 0, 0.6604], ["Bi", "1b", "1/3", "2/3", 0.1699]], "relaxed_in": "r²SCAN+rVV10", "starting_structure": "a calculated one from the Open Quantum Materials Database"}, "ground_state": {"method": "r²SCAN+rVV10", "program": "dft", "energy_above_hull_meV_per_atom": 5, "magnetic_order": "none"}, "notes_on_the_results": {"notes": ["Spin–orbit coupling, which is left out, takes much of HSE06's gap, so the real masses may be far from these, and even several times lighter.", "Two bands meet at the valence top, to within 5 meV.", "With spin–orbit coupling HSE06 leaves little or no gap, so the real crystal may be a semimetal without these band edges."]}, "run_times": {"this_property": ["r²SCAN+rVV10 single point with band energies (8 atoms, 108 k-points, bands at 31 k-points): 28 s on 4 vCPUs (Intel Xeon).", "r²SCAN+rVV10 single point with band energies, 5 runs (8 atoms, 108 k-points): from 10 s (bands at 170 k-points) to 42 s (bands at 320 k-points) on 16 vCPUs, summing to 1.8 min.", "BoltzTraP2, band interpolation and Boltzmann transport (8 atoms, 6 bands, 401 irreducible k-points): 13 s on 4 vCPUs (Intel Xeon).", "Together these used 31 vCPU-minutes."]}}